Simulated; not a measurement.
{"formula": "K3TlIn2Cl6", "space_group": "C2/m", "property": "Bader charges", "method": {"name": "r²SCAN+rVV10, with Bader's analysis of the density", "program": "our DFT code", "known_error": "In our tests on over 100 crystals, our DFT code's and VASP's mean charges of an element differed by 0.01 e in the median, and by about 0.3 e at most, in perchlorates, where our DFT code's match a calculation with all the electrons."}, "notes": ["A Bader charge is not an oxidation state: in a salt it's usually smaller, and in an alloy it also counts how the atoms share the space.", "Our own script averages the atoms' charges, and gives any maximum of the density on a bond between two like atoms of a non-metal or metalloid to those atoms.", "The values leave out spin–orbit coupling.", "The remaining notes are on the crystal's structure and ground state.", "Without spin–orbit coupling, the gap in r²SCAN+rVV10 of a halide of Tl or Pb is typically about 10% too narrow."], "values": {"mean_charges_e": {"K": 0.85, "Tl": 0.72, "In": 0.78, "Cl": -0.8}, "mean_basin_volumes_Å3": {"K": 21.1, "Tl": 32.4, "In": 31.5, "Cl": 35.9}}, "structure": {"cell": {"a": 19.502, "b": 4.416, "c": 8.97, "beta": 104.58}, "sites": [["K", "2a", 0, 0, 0], ["K", "4i", 0.3334, 0, 0.6665], ["Tl", "2c", 0, 0, 0.5], ["In", "4i", 0.3331, 0, 0.1663], ["Cl", "4i", 0.1646, 0, 0.0891], ["Cl", "4i", 0.1693, 0, 0.5786], ["Cl", "4i", 0.498, 0, 0.7564]], "relaxed_in": "r²SCAN+rVV10", "starting_structure": "a calculated one from the Alexandria database"}, "ground_state": {"method": "r²SCAN+rVV10", "program": "our DFT code", "energy_above_hull_meV_per_atom": 64, "magnetic_order": "none"}, "run_times": {"this_property": ["Our DFT code, r²SCAN+rVV10 single point with Bader charges (12 atoms, 120 k-points): 15 s on 16 vCPUs (Intel Xeon)."]}}